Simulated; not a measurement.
{"formula": "WMoO6", "space_group": "Amm2", "property": "point defect", "of": {"defect": "Mo on W's site"}, "method": {"name": "r²SCAN supercell at one k-point, searched from several starting structures in PBEsol, relaxed in VASP, given its energies by single points in our DFT code, corrected for its size, and set against HSE06's band edges", "program": "VASP 6.6.1 for the supercells' structures, with our DFT code for their energies, our DFT code for the band edges and the permittivity, and pydefect 0.10.1 for the correction", "known_error": "This sort of defect wasn't checked systematically, but donors' levels deeper than 0.1 eV were 0.4 eV from measured ones on average, and anion vacancies' 0.6 eV; formation energies were 0.5 eV off for Schottky and Frenkel pairs, nearly all in halides, and a like calculation of neutral oxygen vacancies was 0.8 eV off. All those tests but the oxygen vacancies' had VASP's energies for the supercells, and not our DFT code's. The cells weren't relaxed again in our DFT code, which would usually change the energies only slightly."}, "notes": ["Charges from +4 to −2 were calculated, in a supercell of 64 atoms whose images lie 10.7 Å apart. There, at one mean-value k-point, away from Γ, VASP relaxed 20 defect structures with PBEsol, and then, with r²SCAN, the best at each charge that the defect held. A relaxation stops, often at its first step in the second functional, once it is predicted to gain under 4 meV more in the first or 8 meV in the second, and that gain is counted. One that runs out of steps may have up to 50 meV left. The size correction (after Kumagai and Oba) uses a static permittivity of 9 to 176 by axis.", "Where Mo has a partly filled d or f shell, its levels are less sure, since r²SCAN misplaces such a shell.", "The remaining notes are on the crystal's structure and ground state.", "The gap in r²SCAN is typically 20 to 30% too narrow, by our tests."], "caution": "Some of these results are doubtful; see the notes after them.", "values": {"host_band_gap_eV": 2.73, "stable_charges": null, "transition_levels": [{"charges": "+3/+2", "above_valence_band_eV": null, "below_conduction_band_eV": null}, {"charges": "+2/0", "above_valence_band_eV": null, "below_conduction_band_eV": null}], "formation_energy_with_fermi_level_at_valence_band_top_eV": {"+3": null, "+2": null, "0": 0.04}, "formation_energy_with_fermi_level_in_mid_gap_eV": 0.04, "growth_for_these_energies": {"favours_the_defect": "most", "chemical_potentials_from_elements_at_0_K_eV": {"Mo": -4.98, "W": -5.95}, "in_equilibrium_with": ["the phases into which the crystal would decompose, in its place", "solid MoO₃ from the Materials Project"]}, "unpaired_electrons": {"+3": null, "+2": 0, "0": 0}}, "structure": {"cell": {"a": 7.364, "b": 5.512, "c": 5.559}, "sites": [["W", "2a", 0, 0, 0], ["Mo", "2b", 0.5, 0, 0.1482], ["O", "4c", 0.2509, 0, 0.0693], ["O", "4d", 0, 0.2455, 0.7965], ["O", "4e", 0.5, 0.2443, 0.3425]], "relaxed_in": "r²SCAN", "starting_structure": "a calculated one from the Materials Project"}, "ground_state": {"method": "r²SCAN", "program": "our DFT code", "energy_above_hull_meV_per_atom": 7, "magnetic_order": "none"}, "notes_on_the_results": {"notes": ["Aligned by the mean electrostatic potential, HSE06's valence-band top lies 0.66 eV below r²SCAN's, and its conduction-band bottom 0.28 eV above r²SCAN's, whose gap is 1.79 eV with the supercell's settings. These values leave out spin–orbit coupling, which narrows the ground state's gap by 0.07 eV. Unless it is said below, a deep level stays put while those edges move, so its depth changes by that edge's shift.", "The formation energies and levels are from single points in our DFT code with r²SCAN, at the same k-point, on the structures that VASP relaxed: the perfect cell's and the defect's at charges of +4, +3, +2, +1 and 0, and also as the trapped hole distorts it. The elements' energies are our DFT code's too, as the chemical potentials are. The structures, the spins and the orbitals that decide which states count are VASP's. So are r²SCAN's own gap and band edges above.", "At a charge of 0, it has 4 O at 1.73 to 1.89 Å, where W had 4 O at 1.76 to 1.89 Å. At a charge of +3, with one unpaired electron and 87% of the atoms' spin on two O, it has 5 O at 1.74 to 2.10 Å, where W had 4 O at 1.76 to 1.89 Å (of which 1 O is now 2.25 Å away), and lies 0.7 Å off the site, and one O atom has moved 1.3 Å off its site.", "These energies put the crystal 7 meV per atom above its competing phases of other formulas, which is within the functional's error, so it is taken as level with them, which narrows the chemical potentials' range or fixes them.", "These further numbers aren't settled. A state at a charge of +4 isn't counted, since this method can't put a further, loosely held hole on the same footing as the trapped first one. The distortion that traps the hole costs 0.54 eV, so that its light would peak at 1.96 eV.", "The closed shell at a charge of +2 came out unstable beside a stable open one, from whose structure it wasn't started. So a lower form or spin of it may have been missed, and its energy and levels aren't settled.", "These numbers aren't settled, and are only for information. With the Fermi level at the valence-band top, the formation energy came out at −1.13 eV at a charge of +2.", "With the Fermi level at the valence-band top, the formation energy is −0.19 eV at a charge of +1. By these runs that charge is never stable.", "O₂ is taken as no richer than at 1000 K and 1 bar, and all else is at 0 K. With the Fermi level near enough to the valence-band top its energy is below zero, so it would form until it had pushed the Fermi level back.", "Its structure at a charge of +2 isn't described here, and may differ by bonds that are broken or made. An electron that might trap itself beside it wasn't sought. Only the nearest neighbours are listed, so longer bonds may be left out. In such a compound of Mo and W, HSE06's gap may be too wide as well as too narrow, and the levels' depths err with it. The edges' error also passes into the formation energies of charged states, and of those with a shallow or localised carrier.", "Another form of this crystal is 4 meV per atom lower, so this one may be unstable to a distortion that this supercell can't hold.", "With two or more holes, this defect may have a lower structure than the search found, since the atoms around it can then bond or move in more ways than were tried. So the values that this is likeliest to change aren't given, and the others are for the structures that were found."]}, "run_times": {"this_property": ["Our DFT code, r²SCAN single point, 8 runs: from 5 s (8 atoms, 72 k-points) to 44 s (64 atoms, 1 k-point, spin-polarised, charged cell) on 4 vCPUs, summing to 3.5 min.", "Our DFT code, HSE06 single point with band energies (8 atoms, 72 k-points, bands at 2 k-points): 24 s on 16 vCPUs (AMD EPYC).", "Our DFT code, r²SCAN single point with band energies, 2 runs (8 atoms, 200 k-points): 11 s (bands at 4 k-points) and 14 s (bands at 18 k-points) on 4 vCPUs.", "Our DFT code, r²SCAN DFPT Γ-point phonons, permittivity and Born charges with their ground state (8 atoms, 128 k-points, further k-points of its own for the field's response): 18 s on 16 vCPUs (AMD EPYC).", "Our DFT code, r²SCAN DFPT Γ-point phonons with their ground state (8 atoms, 512 k-points): 22 s on 16 vCPUs (AMD EPYC).", "pydefect, finite-size charge corrections, 30 runs: 2 to 13 s each on 4 vCPUs (AMD EPYC), summing to 2.1 min.", "Its runs, timed or not, include those on the perfect crystal, and any on an element, but not those behind its hull of competing phases."]}}